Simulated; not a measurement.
{"formula": "Pd2InO4", "space_group": "I4_1/a", "property": "band gap", "method": {"name": "HSE06, without phonons or spin–orbit coupling, but for the values that name the coupling", "program": "dft", "known_error": "In our tests HSE06 closed several narrow gaps, of up to 0.3 eV, and an optical one of 0.75 eV. A zero can also be false where the real crystal has a lower symmetry."}, "notes": ["The calculation keeps the crystal's symmetry, so it could miss a gap that needs orbitals or charges to order, or atoms to pair."], "values": {"band_gap_eV": 0.0, "band_gap_with_spin_orbit_eV": 0.0}, "structure": {"origin_choice": 2, "cell": {"a": 5.64, "c": 9.983}, "sites": [["Pd", "8c", 0, 0, 0], ["In", "4b", 0, 0.25, 0.625], ["O", "16f", 0.1692, 0.0653, 0.827]], "relaxed_in": "r²SCAN", "starting_structure": "a calculated one, made by putting other elements into a structure from the Materials Project or the Crystallography Open Database and relaxing it with the learned potential PET-OMat"}, "ground_state": {"method": "r²SCAN", "program": "dft", "energy_above_hull_meV_per_atom": 32, "band_gap_eV": 0.0, "magnetic_order": "none"}, "notes_on_the_results": {"notes": ["When HSE06 is made self-consistent with spin–orbit coupling, there is still no gap."]}, "run_times": {"this_property": ["HSE06 single point with band energies (14 atoms, 5×5×5 k-mesh, bands at 6 k-points): 67 s on 16 vCPUs (AMD EPYC).", "HSE06 single point (14 atoms, 5×5×5 k-mesh): 37 s on 16 vCPUs (AMD EPYC).", "r²SCAN+SOC single point with band energies (14 atoms, 6×6×6 k-mesh, with a search for the band edges over many further k-points): 16 s on 16 vCPUs (AMD EPYC).", "HSE06+SOC single point with band energies (14 atoms, 5×5×5 k-mesh, bands at 2 k-points): 2.1 min on 32 vCPUs (AMD EPYC).", "Together these used 1.7 vCPU-hours."]}}